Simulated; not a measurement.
{"formula": "Mg2Pd4Ga3", "space_group": "C2/m", "property": "surface energy and work function", "of": {"face": "(0 1 0)", "termination": "Mg2Pd4Ga3, with Mg2Pd4Ga3 at 2.24 Å beneath it as cut"}, "method": {"name": "r²SCAN on a slab", "program": "dft", "known_error": "In our r²SCAN tests, work functions were 0.2 eV too low on average and up to 0.7 (37 faces of 16 crystals), and five elements' mean surface energies within 21% of measurement; compounds' are untested."}, "notes": ["The surface stress is rough: in our test on one face of a metal, it went from 0.8 to 1.9 N/m with the mesh and the thickness.", "The cut breaks 12.8 Mg–Ga (2.99 to 3.20 Å), 12.8 Mg–Pd (2.68 to 2.75 Å), 12.8 Pd–Ga (2.68 to 2.70 Å), 3.2 Ga–Ga (2.70 Å) and 3.2 Pd–Pd (3.09 Å) bonds per nm², for the two new faces together.", "The slab is bare and stoichiometric. A learned potential (PET-OMat) chose its cut and starting positions, from which r²SCAN relaxed it. A reconstruction may have been missed, and no other thickness was tried."], "values": {"surface_energy_J_per_m2": 1.0, "work_function_eV": 4.4, "tensile_surface_stress_averaged_over_directions_N_per_m": 2.5, "outer_atoms_move_out_from_slab_middle_A": {"Ga": {"least": -0.06, "greatest": 0.2}, "Pd": {"least": -0.18, "greatest": -0.08}, "Mg": 0.15}}, "structure": {"cell": {"a": 7.607, "b": 4.486, "c": 8.358, "beta": 100.18}, "sites": [["Mg", "4i", 0.3685, 0, 0.225], ["Pd", "4i", 0.0494, 0, 0.3242], ["Pd", "4i", 0.3162, 0, 0.8985], ["Ga", "2a", 0, 0, 0], ["Ga", "4i", 0.2646, 0, 0.5914]], "relaxed_in": "r²SCAN", "starting_structure": "a calculated one from the Alexandria database", "slab": {"atoms": 45, "thickness_A": 11.2, "surface_cell": {"a": 7.61, "b": 8.36, "gamma": 100.2}}}, "ground_state": {"method": "r²SCAN", "program": "dft", "energy_above_hull_meV_per_atom": 13, "magnetic_order": "none"}, "run_times": {"this_property": ["The learned potential PET-OMat, first guess at the structure, which DFT may not use (9 atoms): 7 s on 4 vCPUs (AMD EPYC).", "The learned potential PET-OMat, screening and relaxations of candidate slabs, 3 runs (at most 112 atoms): from 38 s (1 face) to 7.0 min (18 faces) on 16 vCPUs (AMD EPYC), summing to 8.6 min.", "r²SCAN relaxation in a fixed cell, 3 runs (45 atoms, cell with vacuum, 5 steps): from 75 s to 2.1 min (both of those: 27 k-points) on 16 vCPUs, summing to 4.7 min.", "r²SCAN single point, 6 runs: from 26 s (9 atoms, 1,624 k-points) to 2.4 min (9 atoms, 1,612 k-points) on 16 vCPUs, summing to 8.6 min.", "Together these used 5.8 vCPU-hours.", "These runs were for 3 cuts of its faces together."]}}